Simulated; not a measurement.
{"step": "AlH3(N(CH3)3)* → AlH3* + N(CH3)3*", "face": "Mo(110)", "about": "Part of a network of reactions for the thermal atomic layer deposition of Mo on itself. The slab was cut from the crystal at rev-vdW-DF2's lattice (a = 3.149 Å), and is 6.7 Å thick, with its lowest 50% of atoms held. In rev-vdW-DF2's tests of this slab with Cl, CO and an adatom, a finer k-mesh than the energies' moved an energy of adsorption by up to 0.03 eV (1.5%), a wider cell (where the site was the same) by 0.02 eV (0.8%), and more held layers by 0.02 eV (0.9%), where the percentages are of those energies' mean size. ", "method": "Plane-wave PAW DFT in our DFT code. rev-vdW-DF2 made the structures and vibrations, from starts that learned potentials proposed, and r²SCAN+rVV10, optB88-vdW and RPBE are single points on those structures. optB88-vdW is close kin to rev-vdW-DF2, so their agreement shows little, and RPBE has no dispersion, so it binds large fragments too weakly. A star marks what is adsorbed. Each fragment is alone in its cell on a clean face, where a film that grows is crowded and rough. Energies are electronic, with no zero-point energy unless they say so. The slab is Mo64, with its lowest 32 atoms held, in a cell of 1.12 nm² by 30 Å, with a dipole correction. Its k-mesh is 2×2 shifted for structures and 3×3 for energies, which are extrapolated from a Gaussian smearing of 0.2 eV. Each energy had a search for lower electronic states. rev-vdW-DF2's also tested for a magnet, and the other methods have spin only where it found one. Wavenumbers are with the slab held still, so by the reduced mass the stretch of a bond to one of its atoms is too low, by up to about half where that atom is much the lighter. Reactants and products are each at their lowest found, and apart, from runs that aren't among those timed here. For a metal complex that any cycle doses, a whole silane, H2, O2, O3 and N2O, that is only among the forms in which it lands from the gas. Free molecules and solids were relaxed in rev-vdW-DF2 too, in cells and meshes of their own, and each method has one cutoff for them and the slab. Atoms count as bonded within 1.22 times the sum of their covalent radii plus 0.1 Å, and hollows of different stacking aren't told apart.", "search": "The learned potential PET-MAD began 18 scans and 40 guesses with the bonds half made, and refined the lowest, which it also tried at 24 other places. Another learned potential climbed from 32 copies of the lowest tops. DFT tried 4 of the lowest paths, and a lower one may exist. Moves between sites and conformers are taken to be faster than the step. One calculator jumped between all these structures, which is the likely cause of any warning on its trajectory's energy.", "known_errors": ["Against 15 barriers of small molecules on Ru, Rh, Ir and NiAl, derived from measurements (three are those of functionals that match molecular beams, one of them RPBE), the mean absolute error was 0.41 eV (46% of the mean size) in rev-vdW-DF2, 0.50 (55%) in r²SCAN+rVV10, 0.35 (39%) in optB88-vdW and 0.16 (18%) in RPBE. On average rev-vdW-DF2 put the 7 from the gas 0.56 eV (77%) too low, the 5 splittings on the surface 0.29 eV (31%) too low and the 3 recombinations 0.28 eV (22%) too high. In rev-vdW-DF2, 29 differences between them of over 0.2 eV (0.87 on average) were 58% off, and 86% had the right sign. So rev-vdW-DF2 missed our pass mark (0.2 eV and 25%, with differences under 50% off and 85% right in sign). RPBE met it. Trends between faces are barely tested. No measured case had a halogen, a precursor or a large ligand, or was on Mo or a silicide.", "In all 26 whole reactions that were checked against tabulated enthalpies (of metal halides, carbonyls and RuO₄), all four methods put the way from the gaseous precursor to the film too far uphill, by a mean 1.6 to 1.9 eV a molecule (47% to 57% of the mean size). Their spread doesn't show this error, and how it's shared among the steps is unknown.", "A random 162 steps were searched again on PET-MAD alone, about three times as hard and from another seed. In rev-vdW-DF2 its top was over 0.1 eV lower (about 14% of a typical barrier) in 24, and that much higher in 11. Only 10 of the lower ones were converged saddles that lead to the products, and those were at most 0.5 eV lower.", "As a test of the program alone, VASP made r²SCAN+rVV10 single points on the same structures for 1099 steps of smaller fragments without spin. Its barriers differed from our DFT code's by a mean 0.004 eV (0.6% of their mean size), and by at most 0.03."], "outcome": "The top is a saddle that was converged on DFT's forces, with a negative curvature along its mode. DFT relaxations from its two sides gave the structures before and after it. Those could stop at 0.05 eV/Å, so either may be a shelf and no true minimum.", "top_above_the_reactants_eV": {"rev-vdW-DF2": 1.39, "r²SCAN+rVV10": 1.5, "optB88-vdW": 1.38, "RPBE": 1.48, "range": "0.12 eV, 8% of their mean size (0.12 eV without RPBE)"}, "top_above_the_free_molecule_eV": {"rev-vdW-DF2": -2.15, "r²SCAN+rVV10": -2.45, "optB88-vdW": -2.04, "RPBE": -1.11, "range": "1.34 eV, 69% of their mean size (0.41 eV without RPBE)", "signs": "agree"}, "reaction_energy_eV": {"rev-vdW-DF2": 0.57, "r²SCAN+rVV10": 0.66, "optB88-vdW": 0.53, "RPBE": 0.84, "range": "0.31 eV, 48% of their mean size (0.13 eV without RPBE)", "signs": "agree"}, "rates": {"about": "By transition-state theory, at kT/h over the highest in free energy of the top and the two sides, with no tunnelling, diffusion or count of equivalent paths. Where two fragments meet, a constant is per site, and is to be multiplied by both coverages. The adsorbate's atoms vibrate harmonically on a rigid slab, with imaginary modes and those under 50 cm⁻¹ raised to that, which understates the entropy of what is loosely bound.", "°C": [200, 300, 400], "forward": {"rev-vdW-DF2_zero_point_change_to_the_top_eV": -0.1, "rev-vdW-DF2_prefactor_over_the_top_at_300_°C_per_s": "5.7e+12", "log10_rate_constant_per_s": {"rev-vdW-DF2": [-1.0, 1.4, 3.1], "r²SCAN+rVV10": [-2.2, 0.4, 2.3], "optB88-vdW": [-0.9, 1.5, 3.2], "RPBE": [-2.0, 0.6, 2.4], "range": [1.3, 1.1, 0.9], "range_without_RPBE": [1.3, 1.1, 0.9]}}, "backward": {"rev-vdW-DF2_zero_point_change_to_the_top_eV": -0.02, "rev-vdW-DF2_prefactor_over_the_top_at_300_°C_per_s": "3.2e+12", "log10_rate_constant_per_s": {"rev-vdW-DF2": [4.0, 5.5, 6.6], "r²SCAN+rVV10": [3.7, 5.3, 6.3], "optB88-vdW": [3.7, 5.2, 6.3], "RPBE": [5.9, 7.0, 7.8], "range": [2.2, 1.8, 1.5], "range_without_RPBE": [0.3, 0.3, 0.3]}}, "from_the_gas": {"about": "Of an ideal gas that is trapped at every collision, and then either leaves or takes this step, on 15 sites a nm².", "collisions_per_site_and_s_at_10_Pa": [8600.0, 7800.0, 7200.0], "log10_chance_per_collision": {"rev-vdW-DF2": [0.0, 0.0, 0.0], "r²SCAN+rVV10": [0.0, 0.0, 0.0], "optB88-vdW": [0.0, 0.0, 0.0], "RPBE": [0.0, 0.0, 0.0], "range": [0.0, 0.0, 0.0], "range_without_RPBE": [0.0, 0.0, 0.0]}}}, "in_rev-vdW-DF2": {"apart": {"AlH3(N(CH3)3)*": "Al to 3 Mo; H to 1 Mo (×3)", "AlH3*": "Al to 3 Mo; H to 1 Mo (×2)", "N(CH3)3*": "N to 1 Mo"}, "along_the_path": {"before": {"eV_against_the_top_on_the_structures_mesh": -1.41, "parting_Al1–N6_Å": 2.01, "bonded": "Al to 3 Mo; H to 1 Mo (×3)"}, "top": {"eV_against_the_top_on_the_structures_mesh": 0.0, "parting_Al1–N6_Å": 3.16, "bonded": "Al to 4 Mo; H to 1 Mo (×3)"}, "after": {"eV_against_the_top_on_the_structures_mesh": -0.11, "parting_Al1–N6_Å": 3.73, "bonded": "Al to 3 Mo; N to 1 Mo; H to 1 Mo (×3)"}}, "at_the_top": {"bonds_to_the_slab_Å": {"Al1–Mo(s)": [2.54, 2.54, 2.62, 3.29], "H15–Mo(s)": [1.91], "H16–Mo(s)": [1.92], "H17–Mo(s)": [1.93]}, "own_bonds_Å": {"C2–N6": 1.46, "N6–C7": 1.46, "N6–C11": 1.46, "Al1–H15": 1.74, "Al1–H16": 1.74, "Al1–H17": 1.75}, "bader_charge_e": -0.14, "bader_charges_e": {"Al1": 1.79, "C2": 0.3, "N6": -0.97, "C7": 0.32, "C11": 0.31}, "work_function_eV": {"clean": 4.84, "with_it": 3.73}, "d_band_centre_of_the_bonded_atoms_when_clean_eV": -0.21, "largest_move_of_a_slab_atom_Å": 0.15, "wavenumbers_cm-1": "49i 38 59 77 112 133 168 246 264 286 292 317 353 392 410 417 420 543 812 962 1009 1016 1026 1062 1068 1075 1091 1161 1243 1248 1260 1323 1341 1372 1382 1415 1416 1417 1425 1438 1442 1461 2827 2835 2844 2861 2942 2954 2994 2999 3002", "structure_Å": "Al1 0.00 0.00 1.90; C2 -1.24 1.15 4.30; H3 -0.33 1.74 4.14; H4 -1.54 1.25 5.36; H5 -1.03 0.07 4.15; N6 -2.29 1.59 3.38; C7 -3.51 0.82 3.62; H8 -3.33 -0.25 3.43; H9 -4.30 1.16 2.92; H10 -3.88 0.95 4.66; C11 -2.53 3.02 3.55; H12 -1.61 3.58 3.30; H13 -2.83 3.26 4.59; H14 -3.33 3.34 2.87; H15 0.59 1.64 1.93; H16 -1.35 -1.09 1.94; H17 1.43 -1.01 2.00; Mo(s) -1.36 -1.05 0.03; Mo(s) -2.22 1.57 0.05; Mo(s) 1.54 -1.09 0.07; Mo(s) 0.53 1.63 0.03"}}, "doubts": ["Some of these results are doubtful; see the notes after them."], "notes_on_the_results": {"doubts": ["On PET-MAD the molecule broke as it landed in 71 of 112 tries, so it probably also has a faster way to split than this one."]}, "run_times": ["a search for a fragment's poses with the learned potential PET-MAD (81 atoms): 736 s on 16 vCPUs (Intel Xeon).", "a search for a step's saddles with the learned potential PET-MAD (81 atoms): 1,606 s on 16 vCPUs (Intel Xeon).", "rev-vdW-DF2 search for a saddle and its ends in our DFT code, with the learned potential PET-MAD choosing the steps, 2 runs (81 atoms): 785 to 2,900 s each on 16 vCPUs (AMD EPYC).", "rev-vdW-DF2 relaxation of a slab in our DFT code (64 atoms): 29 s on 16 vCPUs (AMD EPYC).", "rev-vdW-DF2 single point on a slab in our DFT code, with a search for lower electronic states, 3 runs (64 to 81 atoms): 29 to 960 s each on 16 vCPUs (AMD EPYC, Intel Xeon).", "r²SCAN+rVV10 single point on a slab in our DFT code, with a search for lower electronic states, 2 runs (64 to 81 atoms): 225 to 360 s each on 16 vCPUs (AMD EPYC, Intel Xeon).", "optB88-vdW single point on a slab in our DFT code, with a search for lower electronic states, 2 runs (64 to 81 atoms): 85 to 218 s each on 16 vCPUs (AMD EPYC, Intel Xeon).", "RPBE single point on a slab in our DFT code, with a search for lower electronic states, 2 runs (64 to 81 atoms): 59 to 60 s each on 16 vCPUs (AMD EPYC, Intel Xeon).", "searches for saddles and their ends with a learned potential, and not DFT (81 atoms): 39 s on one shared H100.", "rev-vdW-DF2 force constants of an adsorbate by finite differences in our DFT code, 3 runs (81 atoms): 634 to 1,638 s each on 16 vCPUs (AMD EPYC, Intel Xeon)."]}